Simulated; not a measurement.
{"title": "Diffusion of Ag through HfC, by C vacancies", "series": ["Ag in conducting carbides, on a non-metal's site", "Guests in HfC, on the C site"], "method": "Plane-wave PAW DFT in our DFT code, in a neutral periodic cell of the ideal crystal, of fixed size, at 0 K, with no zero-point energy or spin–orbit coupling. The learned potential PET-OMat-S 1.0 proposed starting structures, and gives none of the values. r²SCAN relaxed them with quicker settings: a 2×2×2 k-mesh, a smearing of 0.2 eV, coarser grids, larger cores for a host's late metals, and plane waves that fade out around 390 eV. r²SCAN's energies are single points at those structures, on a 5×5×5 mesh (interpolated from a coarser one) with that cutoff at 450 eV and a search for lower electronic and magnetic states, and are extrapolated from a smearing of 0.1 eV to none. PBEsol, RPBE and optB86b-vdW gave single points on the coarse mesh, with spin only where r²SCAN has moments and with those structures stretched to each one's own lattice, and take r²SCAN's correction for the mesh. HSE06 did likewise at r²SCAN's lattice, for r²SCAN's lowest form and highest saddle alone, though a hybrid on so coarse a mesh is unreliable in a conductor.", "search": "The potential found 9 forms and tried 66 paths between them. r²SCAN then made 9 relaxations, screened the saddles that could matter by single points, and made 2 climbing-image elastic bands, from bent starts. No saddle's vibrations were calculated. The search allows one vacancy, within 6.0 Å of the guest, and at most one host atom on a wrong site, so it leaves out clusters of vacancies. This is diffusion through the perfect lattice, while in a real film grain boundaries are often much faster.", "definitions": "The migration barrier is the highest saddle of the lowest path found on which the guest can travel without end, over the defect's lowest form. The pair has to travel as a whole, so the vacancy must also get round the guest, or leave it and come back. A binding energy is positive where the two attract. The activation energies are the highest saddle over the lone guest on its site, with and without the cost of making the vacancy, and hold at low temperature while few guests are paired. But where a vacancy costs less than the binding energy, most guests on these sites are paired in equilibrium, so the one with equilibrium vacancies counts from the pair, and equals the migration barrier. Clusters aren't allowed for. A guest that prefers another sort of site has to pay that difference too. A removed host atom goes to a reservoir at either of two limits. Each is where the host meets that pure element (hexagonal close-packed Hf; diamond) or, if that comes first, where the other element's vacancies cost nothing. Each method has its own limits, which are named as in r²SCAN. These are outer bounds, which ignore antisites, the host's other compounds and any that the guest would form. A relaxation volume is by how much the defect would swell a free crystal, and directions are on the conventional cell's three axes.", "known_errors": "Against measurements, the main method's activation energies with equilibrium vacancies, taken at a pure element's chemical potential or midway between the two and not at these records' narrower limits, were 51% off on average (2.25 eV, and at worst 101% too high, for Mo in MoSi₂) for 10 cases in TiC, ZrC, NbC, NiAl, MoSi₂, TiSi₂, CoSi₂ and TiN, and 9 were too high. That misses our mark for the values. The other functionals erred alike. The cell's size and the search's limits explain a part. The rest, which wasn't tested, is probably that real samples are off stoichiometry, and diffuse by clusters of defects or along boundaries. So diffusion in a real film may be many decades faster. The barrier wasn't checked apart from the other terms. In tests, a final mesh 1.6 times as dense moved 9 barriers by 0.01 eV on average (0.4% of their size, and 0.03 eV at most), and 21 vacancies' formation energies by 0.03 eV on average (1.4% of their size, and 0.13 eV at most). Cells of twice the size moved 14 barriers by 0.09 eV on average (3.0% of their size, and 0.39 eV at most), and 12 vacancies' formation energies by 0.07 eV on average (2.3% of their size, and 0.29 eV at most). VASP in our DFT code's place moved 7 barriers by 0.01 eV on average (0.3% of their size, and 0.02 eV at most), and 4 vacancies' formation energies by 0.01 eV on average (0.3% of their size, and 0.02 eV at most). The search can miss a lower path or form. Of 53 routes that a test searched again, twice as hard and with other potentials, 4 ended with a saddle or a resting form over 0.1 eV lower, and 2 with one that much higher, by up to 23% of the barrier. Binding energies are less sure in proportion. The denser mesh moved 7 of them by 0.03 eV on average (9% of their size, and 0.06 eV at most), and the larger cells moved 10 by 0.04 eV (10%, and 0.14 eV at most).", "host": {"name": "HfC", "structure": "rock salt", "space_group": "Fm-3m (225)", "r²SCAN lattice constants, Å": [4.641, 4.641, 4.641], "r²SCAN bulk modulus, GPa": 245, "supercell": "128 sites, at least 13.13 Å from their images", "formation energy, eV per atom": {"r²SCAN": -1.14, "PBEsol": -1.0, "RPBE": -0.97, "optB86b-vdW": -1.05}, "r²SCAN mean Bader charges, e": {"Hf": 2.07, "C": -2.07}, "r²SCAN chemical potentials, in eV from the pure elements'": {"Hf-rich (where C vacancies cost nothing)": {"Hf": -0.84, "C": -1.44}, "C-rich": {"Hf": -2.28, "C": 0.0}}}, "values": {"migration barrier, eV": {"r²SCAN": 3.92, "PBEsol": 3.68, "RPBE": 3.57, "optB86b-vdW": 3.79, "HSE06": 3.85}, "vacancy's formation energy, eV": {"against pure C": {"r²SCAN": 1.44, "PBEsol": 1.22, "RPBE": 1.12, "optB86b-vdW": 1.42}, "Hf-rich (where C vacancies cost nothing)": {"r²SCAN": 0.0, "PBEsol": 0.0, "RPBE": 0.0, "optB86b-vdW": 0.0}, "C-rich": {"r²SCAN": 1.44, "PBEsol": 1.22, "RPBE": 1.12, "optB86b-vdW": 1.42}}, "activation energy with equilibrium vacancies, eV": {"Hf-rich (where C vacancies cost nothing)": {"r²SCAN": 3.92, "PBEsol": 3.68, "RPBE": 3.57, "optB86b-vdW": 3.79}, "C-rich": {"r²SCAN": 5.21, "PBEsol": 4.73, "RPBE": 4.53, "optB86b-vdW": 5.04}}, "binding energy of the lowest pair, eV": {"r²SCAN": 0.15, "PBEsol": 0.17, "RPBE": 0.16, "optB86b-vdW": 0.16}, "activation energy at a fixed concentration of vacancies, eV": {"r²SCAN": 3.77, "PBEsol": 3.52, "RPBE": 3.41, "optB86b-vdW": 3.63}, "r²SCAN binding energy of a pair 5.68 Å apart, eV": 0.15, "the path's highest hop that moves the guest": {"in which": "the guest moves 3.1 Å", "its top over the lowest pair, eV": {"r²SCAN": 2.2, "PBEsol": 2.25, "RPBE": 2.13, "optB86b-vdW": 2.32}}, "directions": "That barrier is for travel in all three dimensions.", "agreement": "r²SCAN, PBEsol, RPBE and optB86b-vdW put the migration barrier from 3.57 to 3.92 eV, a spread of 9% of r²SCAN's value."}, "rates": {"about": "Each is log₁₀ of a rate in s⁻¹, as ν exp(−E/kT) with that functional's energy. ν is 19 THz, the frequency in a sine-shaped well of the limiting hop's r²SCAN height, length and mass. That leaves out the entropy and the number of equivalent hops, which can add two or more decades, and an error of 0.1 eV is 0.75 decades at 400 °C.", "one pair's passages over the highest saddle": {"100 °C": {"r²SCAN": -39.6, "PBEsol": -36.5, "RPBE": -35.0, "optB86b-vdW": -37.9}, "400 °C": {"r²SCAN": -16.0, "PBEsol": -14.3, "RPBE": -13.5, "optB86b-vdW": -15.1}, "800 °C": {"r²SCAN": -5.1, "PBEsol": -4.0, "RPBE": -3.5, "optB86b-vdW": -4.5}}}, "the lowest form, in r²SCAN": {"form": "The guest is on a site of C, 0.02 Å from its centre. Empty site: C (5.7 Å from the guest).", "guest's nearest atoms' distances, Å": {"Hf": [2.56, 2.57, 2.57, 2.57, 2.57, 2.58], "C": [3.27, 3.27, 3.27, 3.27, 3.28, 3.28, 3.29, 3.29, 3.3, 3.3, 3.3, 3.3]}, "guest's moment, μB": 0.0, "relaxation volume, Å³": 16.6, "atoms around the guest (x y z from it, Å)": "Hf 0.01 0.01 2.56; Hf -0.02 2.57 -0.04; Hf 2.57 -0.02 -0.04; Hf -2.57 -0.01 -0.03; Hf -0.01 -2.57 -0.03; Hf 0.00 0.00 -2.58; C -2.33 0.00 2.30; C 0.00 -2.33 2.30; C 2.32 2.32 0.00; C 0.01 2.32 2.31; C 2.32 0.01 2.31; C -2.33 2.32 -0.02; C -2.32 -2.32 -0.02; C 2.32 -2.33 -0.02; C -2.32 0.00 -2.34; C 0.00 -2.32 -2.34; C 0.00 2.32 -2.34; C 2.32 -0.01 -2.34"}, "the highest saddle, in r²SCAN": {"on a hop in which": "an atom of C moves 2.09 Å", "that atom's nearest atoms' distances, Å": {"C": [1.99], "Hf": [2.1, 2.14, 2.24], "Ag": [2.28]}, "guest's nearest atoms' distances, Å": {"C": [2.28], "Hf": [2.54, 2.55, 2.57, 2.57, 2.59, 2.59]}, "guest's Bader charge, e": -0.79, "guest's Bader volume, Å³": 17.6, "guest's moment, μB": 0.0, "relaxation volume, Å³": 21.8, "atoms around the guest (x y z from it, Å)": "C 1.59 -1.42 -0.80; Hf -0.16 -2.53 0.05; Hf -0.09 0.10 -2.55; Hf -0.08 0.06 2.57; Hf 2.56 0.26 0.12; Hf -0.08 2.59 0.02; Hf -2.59 0.05 0.01; C 2.18 -0.10 -2.17; C -0.05 -2.28 2.28; C 2.25 0.04 2.33; C -0.07 2.33 -2.32; C -2.37 -2.29 -0.01; C 2.26 2.42 0.02; C -2.38 0.03 -2.31; C -0.08 2.38 2.34; C -2.40 0.05 2.34; C -2.41 2.38 0.01"}, "path": {"about": "Energies here are r²SCAN's with the quicker settings, over form A, which is the lowest with the final ones. These hops can be repeated without end, and each round advances the guest by 1.64 Å along [1 0 1] on average.", "forms": {"A": {"energy, eV": 0.0, "form": "The guest is on a site of C, 0.02 Å from its centre. Empty site: C (5.7 Å from the guest)."}, "B": {"energy, eV": 0.18, "form": "The guest is on a site of C, 0.09 Å from its centre. Empty site: C (3.2 Å from the guest)."}, "C": {"energy, eV": 3.47, "form": "The guest is on a site of C, 0.02 Å from its centre. Empty or shared sites: C (3.3 Å from the guest), C (3.3 Å from the guest). An atom of C (2.2 Å from the guest) lies off the sites, 1.5 Å from an atom of C."}}, "hops": [{"from": "B", "to": "C", "in which": "an atom of C moves 2.09 Å", "top, eV": 3.97}, {"from": "C", "to": "B", "in which": "an atom of C moves 2.09 Å", "top, eV": 3.97}, {"from": "B", "to": "B", "in which": "the guest moves 3.1 Å", "top, eV": 2.23}]}, "run_times": ["r²SCAN relaxation of the perfect supercell, in our DFT code (128 atoms): 133 s on 16 vCPUs (AMD EPYC).", "r²SCAN single points at the full cutoff, on the fine mesh with a search for lower electronic states, and on the coarse mesh, in our DFT code, 6 runs (127 to 128 atoms): 469 to 1,559 s each on 32 vCPUs (AMD EPYC, Intel Xeon).", "single points in PBEsol, RPBE, optB86b-vdW, in our DFT code, 4 runs (127 to 128 atoms): 203 to 2,108 s each on 8 vCPUs (AMD EPYC, Intel Xeon).", "relaxations of a reference crystal or molecule in each functional, in our DFT code, 8 runs (1 to 8 atoms): 5 to 24 s each on 8 vCPUs (AMD EPYC, Intel Xeon).", "a search for forms and paths with the learned potential PET-OMat-S 1.0, which only proposes structures (127 atoms): 1,834 s on 8 vCPUs (AMD EPYC).", "a stretch of the search for the lowest path, which is many r²SCAN relaxations and elastic bands, in our DFT code (127 atoms): 2,168 s on 16 vCPUs (AMD EPYC).", "single points in HSE06, in our DFT code (127 atoms): 78 s on one H100.", "a search for single sites' forms with the learned potential PET-OMat-S 1.0, which only proposes structures, 2 runs (127 to 128 atoms): 58 to 535 s each on 4 vCPUs (AMD EPYC, Intel Xeon).", "r²SCAN relaxations of one site, in our DFT code, 2 runs (127 to 128 atoms): 105 to 129 s each on 8 vCPUs (AMD EPYC)."]}